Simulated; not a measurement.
{"formula": "Mn2Al3Si3O11(OH)3", "space_group": "P2_1/m", "property": "relaxed structure and ground state", "method": {"name": "optB86b-vdW", "program": "VASP 6.6.1", "in_general": "The crystal is relaxed with density functional theory in VASP, a plane-wave PAW code, using optB86b-vdW, a nonlocal van der Waals functional, with spin. DFT starts from a learned potential's guess (PET-MAD or PET-OMat) where that lies near the starting structure, and from the starting structure too where the guess goes far. A few collinear magnetic orders are tried wherever a moment survives, and the relaxation keeps the starting symmetry unless such an order lowers it. All this is at 0 K, for perfectly ordered crystals, without zero-point energy, spin–orbit coupling or a Hubbard U. VASP gives the energies, forces and stresses, and our own optimiser moves the atoms and the cell, with the stress corrected for the finite cutoff.", "caveats": ["This functional's exchange is a GGA's, which makes a magnetic insulator's gap far too narrow, or closes it. In our test rev-vdW-DF2 gave NiCl₂ 1.0 eV, where HSE06 gave 4.2.", "This is ideal sursassite. The mineral also holds some Ca, Mg and Fe."]}, "notes": ["This functional's exchange is a GGA's, which makes a magnetic insulator's gap far too narrow, or closes it. In our test rev-vdW-DF2 gave NiCl₂ 1.0 eV, where HSE06 gave 4.2."], "structure": {"cell": {"a": 8.672, "b": 5.773, "c": 9.698, "beta": 109.09}, "sites": [["Mn", "2e", 0.2474, 0.25, 0.3285], ["Mn", "2e", 0.3344, 0.25, 0.6878], ["Al", "2a", 0, 0, 0], ["Al", "2b", 0.5, 0, 0], ["Al", "2c", 0, 0, 0.5], ["H", "2e", 0.0552, 0.25, 0.7355], ["H", "2e", 0.2104, 0.25, 0.9702], ["H", "2e", 0.4463, 0.25, 0.1778], ["Si", "2e", 0.6552, 0.25, 0.4872], ["Si", "2e", 0.7071, 0.25, 0.8052], ["Si", "2e", 0.8066, 0.25, 0.1947], ["O", "2e", 0.0591, 0.25, 0.6322], ["O", "2e", 0.0892, 0.25, 0.9234], ["O", "2e", 0.4107, 0.25, 0.067], ["O", "2e", 0.4911, 0.25, 0.349], ["O", "2e", 0.5722, 0.25, 0.894], ["O", "2e", 0.5878, 0.25, 0.6312], ["O", "2e", 0.9105, 0.25, 0.0802], ["O", "2e", 0.9511, 0.25, 0.3604], ["O", "4f", 0.1845, 0.5147, 0.1702], ["O", "4f", 0.2291, 0.5124, 0.5008], ["O", "4f", 0.3094, 0.5208, 0.831]], "relaxed_in": "optB86b-vdW", "starting_structure": "a measured one from the Crystallography Open Database", "before_relaxation": {"space_group": "P2_1/m", "cell": {"a": 8.709, "b": 5.794, "c": 9.779, "beta": 108.95}, "sites": [["Mn", "2e", 0.2283, 0.25, 0.3252], ["Mn", "2e", 0.33, 0.25, 0.6869], ["Al", "2a", 0, 0, 0], ["Al", "2b", 0.5, 0, 0], ["Al", "2c", 0, 0, 0.5], ["H", "2e", 0.06, 0.25, 0.731], ["H", "2e", 0.2068, 0.25, 0.966], ["H", "2e", 0.44, 0.25, 0.176], ["Si", "2e", 0.6545, 0.25, 0.4941], ["Si", "2e", 0.7065, 0.25, 0.8067], ["Si", "2e", 0.8072, 0.25, 0.1917], ["O", "2e", 0.0627, 0.25, 0.631], ["O", "2e", 0.0879, 0.25, 0.9272], ["O", "2e", 0.4152, 0.25, 0.0706], ["O", "2e", 0.4888, 0.25, 0.3565], ["O", "2e", 0.5714, 0.25, 0.8935], ["O", "2e", 0.5893, 0.25, 0.6366], ["O", "2e", 0.9141, 0.25, 0.0807], ["O", "2e", 0.9487, 0.25, 0.3515], ["O", "4f", 0.1858, 0.5177, 0.1668], ["O", "4f", 0.2399, 0.5132, 0.4995], ["O", "4f", 0.3093, 0.5246, 0.837]]}}, "values": {"volume_Å3_per_atom": 9.18, "density_g_per_cm3": 3.63, "formation_energy_eV_per_atom": -2.456, "band_gap_eV": 2.34, "least_direct_gap_eV": 2.34, "magnetic_order": "antiferromagnetic", "net_spin_moment_μB_per_formula_unit": 0.0, "largest_atomic_spin_moment_μB": 4.16}, "measured": ["The calculation began from the structure of COD 9013690 (Nagashima et al., American Mineralogist, 2009, doi:10.2138/am.2009.3223)."], "notes_on_the_results": {"notes": ["Relaxed Mn₂Al₃Si₃O₁₁(OH)₃: space group P2_1/m, 50 atoms in the primitive cell, 9.18 Å³ per atom, 3.63 g/cm³", "Neighbours: Mn1 has 6 O (5 at 2.06 to 2.30 and 1 at 2.69 Å) [MnO₆ octahedron, uneven bonds, angles 68 to 104°; 3 more O at 3.12 to 3.19 Å]. Mn2 has 7 O at 2.15 to 2.43 Å. Al1 and Al2 have 6 O at 1.85 to 1.99 Å [AlO₆ octahedron, angles 82 to 98°]. Al3 has 6 O (2 at 1.89, 2 at 1.93 and 2 at 1.99 Å) [AlO₆ octahedron, angles 82 to 98°]. H1, H2 and H3 have 1 O at 1.00 to 1.02 Å, and face 1 O at 1.58 to 1.75 Å (O–H···O 169 to 177°). Si1, Si2 and Si3 have 4 O at 1.60 to 1.68 Å [SiO₄ tetrahedron, angles 102 to 114°]. O1 has 1 H at 1.01 Å, 2 Al at 1.89 Å (Al–O–Al 100°) and 1 Mn at 2.27 Å. O2 and O3 have 1 H at 1.00 to 1.02 Å and 2 Al at 1.85 to 1.90 Å (Al–O–Al 99 to 102°). O4 has 1 H at 1.58 Å on another atom, 1 Si at 1.60 Å and 1 Mn at 2.06 Å (Si–O–Mn 133°). O5 has 1 Si at 1.66 Å, 2 Al at 1.99 Å and 1 Mn at 2.36 Å. O6 has 2 Si at 1.67 and 1.68 Å (125° apart) and 1 Mn at 2.43 Å. O7 has 1 Si at 1.64 Å and 2 Al at 1.92 Å. O8 has 1 Si at 1.68 Å, 2 Al at 1.93 Å and 1 Mn at 2.69 Å. O9 and O11 have 1 Si at 1.62 to 1.63 Å, 1 Al at 1.89 to 1.91 Å and 1 Mn at 2.11 to 2.15 Å. O10 has 1 Si at 1.68 Å, 1 Al at 1.99 Å (Si–O–Al 127°) and 2 Mn at 2.30 and 2.31 Å. The shortest Al–Al distance is 2.89 Å, Si–Si 2.97 Å, Al–Si 2.99 Å, Mn–Si 3.06 Å, Mn–Al 3.22 Å and Mn–Mn 3.32 Å.", "Formation energy: −2.456 eV per atom, from antiferromagnetic γ-Mn (space group I4/mmm, not its usual form), fcc Al (space group Fm-3m), H₂ molecules, Si (space group Fd-3m) and O₂ molecules.", "Magnetism: antiferromagnetic, with no net moment. Spins are opposed in all of the Mn1–Mn2 pairs at 3.32 Å and in none at 4.68 Å. The spins form alternating (001) layers, 3.3 to 5.9 Å apart. The moments within atomic spheres, whose radii are about 0.4 of each atom's shortest bond and so grow with it, are Mn1 ±4.04, Mn2 ±4.16, O4 ±0.05, O9 ±0.03, O11 ±0.03 μB. A doubled cell would be over our limit of 80 atoms, so spins that are one cell apart were parallel in every start.", "This is the lowest state found from four collinear starts. On the structure relaxed from parallel spins, rougher runs with fewer k-points give the states these energies in meV per Mn, by the share of Mn1–Mn2 pairs that are opposed: this order (all at 3.32 Å and none at 4.68 Å), −9.6; all at 3.32 Å and all at 4.68 Å, −7.8; none at 3.32 Å and all at 4.68 Å, −4.3; parallel, 0. With the full k-points, and relaxed only where that promised a gain, this state lies 9.6 meV per Mn below parallel spins. Relaxing this order promised next to no gain, so its structure is the one to which the parallel start relaxed.", "Band gap (optB86b-vdW): 2.34 eV, direct, at the zone-boundary point k = (0.5, 0, 0). The conduction bands are as low at the zone-boundary point k = (0, 0, 0.5), to within 0.01 eV. Here k is in the reciprocal axes of the conventional cell."]}, "run_times": {"this_calculation": ["The learned potential PET-OMat, first guess at the structure, which DFT may not use (50 atoms): 17 s on 4 vCPUs (AMD EPYC).", "VASP, optB86b-vdW single point, 8 runs (50 atoms, spin-polarised): from 2.0 min (12 k-points, light settings) to 14 min (48 k-points) on 32 vCPUs, summing to 50 min.", "The learned potential PET-OMat, finite-difference Hessian to precondition DFT's relaxation (50 atoms): 21 s on 4 vCPUs (AMD EPYC).", "VASP, optB86b-vdW relaxation (50 atoms, 12 k-points, spin-polarised, 4 steps): 13 min on 32 vCPUs (AMD EPYC).", "VASP, optB86b-vdW single point with band energies (50 atoms, 48 k-points, bands at 108 k-points, spin-polarised): 79 min on 32 vCPUs (AMD EPYC).", "Together these used 76 vCPU-hours."]}}